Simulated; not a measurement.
{"formula": "LaY2Mg", "space_group": "P4mm", "property": "magnetic ground state among collinear orders", "method": {"name": "r²SCAN", "program": "dft", "known_error": "On metals with no moment on V to Ni or in an f shell in our tests, it told rightly whether a magnet has a net moment or is an antiferromagnet in 4 of 7, gave moments to 7 of 18 that have no magnetic order, and made weak magnets' moments several times too large. Its competing phases and elements may have used any of our builds. Put on one zero, their energies agreed within 0.13 meV per atom in nine of ten, but about one magnetic run in fifty ended in another state."}, "notes": ["The moments are spins alone, and a site's is that within a sphere whose radius is about 0.4 of its atom's shortest bond.", "A label such as Y1 counts that element's sites, in the structure's order.", "r²SCAN can give a metal moments that are too large, or that the real one lacks, and can choose the wrong order."], "caution": "Some of these results are doubtful; see the notes after them.", "structure": {"cell": {"a": 3.754, "c": 9.184}, "sites": [["La", "1a", 0, 0, 0], ["Y", "1a", 0, 0, 0.4568], ["Y", "1b", 0.5, 0.5, 0.7193], ["Mg", "1b", 0.5, 0.5, 0.243]], "relaxed_in": "r²SCAN", "starting_structure": "a calculated one from the Alexandria database"}, "values": {"magnetic_order": "antiferromagnetic", "kind_of_order_is_decided_in_this_method": true, "net_moment_μB_per_formula_unit": 0.0, "site_moments_μB": {"La": [0.14, -0.14], "Y1": [0.18, -0.18]}, "list_of_orders": [{"order": "spins opposed in none of the La–La pairs at 3.73 Å and all of the La–Y1 pairs at 5.07 Å (0.3 μB on La)", "energy_meV_per_magnetic_atom": -14.4}, {"order": "the ground state's order (spins opposed in half of the La–La pairs at 3.73 Å and none of the La–Y1 pairs at 5.07 Å)", "energy_meV_per_magnetic_atom": -13.8}, {"order": "parallel spins (0.2 μB on La and 0.3 to 0.5 μB on Y)", "energy_meV_per_magnetic_atom": 0}]}, "ground_state": {"method": "r²SCAN", "program": "dft", "energy_above_hull_meV_per_atom": 33}, "notes_on_the_results": {"notes": ["By their coarse meshes of k-points, the list's energies can be several meV off.", "Spins are opposed in half of the La–La pairs at 3.75 Å and in half of the Y1–Y1 pairs at 3.75 Å. The spins form alternating (100) layers, 3.8 Å apart.", "This is the lowest state found from 17 collinear starts. The list's distances and energies, per magnetic atom, are from rougher runs with fewer k-points, on the structure relaxed from parallel spins. With the two compared states relaxed and with the full k-points, this state lies 26 meV per magnetic atom below parallel spins. The order that is lowest in the list has no final run to set against this one, so the pattern of the opposed spins is in doubt. The list leaves out further states, from +12.7 up. The atoms that count as magnetic here are all of the La and half of the Y."]}}